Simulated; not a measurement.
{"formula": "K2Hg2PtCl8", "space_group": "C2/m", "property": "band gap", "method": {"name": "HSE06, without phonons or spin–orbit coupling, but for the values that name the coupling", "program": "dft", "known_error": "We have no test on such crystals, and in our tests on nine compounds of Pd, Pt or Ir without moments, none an oxide, fluoride or chloride, HSE06 missed the measured gap by 0.3 eV on average, either way."}, "notes": ["If this gap lies between the filled and the empty d levels of Pt, excitations within that shell can absorb light far below it.", "The change that spin–orbit coupling makes to the gap is from HSE06 made self-consistent with it.", "Coordinates of k are in the reciprocal axes of the conventional cell."], "caution": "The crystal's structure or ground state is in some doubt; see the notes after the results.", "structure": {"cell": {"a": 11.159, "b": 6.585, "c": 9.638, "beta": 108.18}, "sites": [["K", "4i", 0.3967, 0, 0.1678], ["Hg", "4i", 0.1334, 0, 0.4032], ["Pt", "2a", 0, 0, 0], ["Cl", "4i", 0.0878, 0, 0.6911], ["Cl", "4i", 0.3539, 0, 0.5003], ["Cl", "8j", 0.1359, 0.244, 0.1331]], "relaxed_in": "r²SCAN+rVV10", "starting_structure": "a calculated one, made by putting other elements into a structure from the Materials Project or the Crystallography Open Database and relaxing it with the learned potential PET-OMat"}, "values": {"band_gap_eV": 3.22, "gap_type": "indirect", "valence_top_at": "zone-boundary point k = (0.5, 0.5, 0)", "conduction_bottom_at": "Γ", "least_direct_gap_eV": 3.35, "least_direct_gap_at": "Γ", "band_gap_with_spin_orbit_eV": 2.93, "least_direct_gap_with_spin_orbit_eV": 3.01}, "ground_state": {"method": "r²SCAN+rVV10", "program": "dft", "energy_above_hull_meV_per_atom": 12, "band_gap_eV": 2.22, "band_gap_with_spin_orbit_eV": 1.89, "magnetic_order": "none"}, "notes_on_the_results": {"notes": ["The remaining notes are on the crystal's structure and ground state.", "The crystal's strongest bonds, judged by their lengths, formed layers before its relaxation, and now form a three-dimensional network."]}, "run_times": {"this_property": ["HSE06 single point with band energies, 2 runs (13 atoms): 25 s (30 k-points, bands at 8 k-points) and 29 s (15 k-points, bands at 1 k-point) on 16 vCPUs (Intel Xeon).", "HSE06+SOC single point with band energies (13 atoms, 15 k-points, bands at 1 k-point): 89 s on 16 vCPUs (Intel Xeon).", "Together these used 38 vCPU-minutes."]}}